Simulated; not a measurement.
{"formula": "Zr3InN", "space_group": "P4/mbm", "property": "Bader charges", "method": {"name": "r²SCAN, with Bader's analysis of the density", "program": "our DFT code", "known_error": "In our tests on over 100 crystals, our DFT code's and VASP's mean charges of an element differed by 0.01 e in the median, and by about 0.3 e at most, in perchlorates, where our DFT code's match a calculation with all the electrons."}, "notes": ["Sites are numbered by element in the order of the structure's list, and are given only where an element's atoms differ by 0.05 e or more.", "A Bader charge is not an oxidation state: in a salt it's usually smaller, and in an alloy it also counts how the atoms share the space.", "Our own script averages the atoms' charges, and gives any maximum of the density on a bond between two like atoms of a non-metal or metalloid to those atoms.", "Electrons between the atoms, as in an electride, count as an atom's unless the density has a maximum there."], "values": {"mean_charges_e": {"Zr": 1.18, "In": -1.54, "N": -2.01}, "charges_of_unlike_sites_e": {"Zr1": 1.23, "Zr2": 1.16}, "mean_basin_volumes_Å3": {"Zr": 16.7, "In": 29.0, "N": 12.6}}, "structure": {"cell": {"a": 6.199, "c": 4.781}, "sites": [["Zr", "2a", 0, 0, 0], ["Zr", "4h", 0.2066, 0.7066, 0.5], ["In", "2d", 0, 0.5, 0], ["N", "2b", 0, 0, 0.5]], "relaxed_in": "r²SCAN", "starting_structure": "a calculated one from the Alexandria database"}, "ground_state": {"method": "r²SCAN", "program": "our DFT code", "energy_above_hull_meV_per_atom": 67, "magnetic_order": "none"}, "notes_on_the_results": {"notes": ["The remaining notes are on the crystal's structure and ground state.", "The crystal lies 67 meV per atom above another structure of this formula, one built by analogy with a form of Zr₃AlN, in space group Cmcm."]}, "run_times": {"this_property": ["Our DFT code, r²SCAN single point with Bader charges (10 atoms, 448 k-points): 24 s on 4 vCPUs (AMD EPYC)."]}}